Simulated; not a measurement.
{"formula": "Sr2WO5", "space_group": "Pnma", "property": "band gap", "method": {"name": "HSE06, without phonons or spin–orbit coupling, but for the values that name the coupling", "program": "dft", "known_error": "In our tests on 35 oxides of early transition metals to which it gave over 4 eV, HSE06's gap was always wider than the measured one, mostly an edge of absorption, by 1.0 eV on average."}, "notes": ["The change that spin–orbit coupling makes to the gap is from HSE06 made self-consistent with it.", "Coordinates of k are in the reciprocal axes of the conventional cell.", "The remaining notes are on the crystal's structure and ground state.", "A real form can lie above another if it is made at high pressure or temperature. DFT can also misrank two forms, as r²SCAN puts rutile above anatase, and hcp Co above bcc."], "values": {"band_gap_eV": 4.36, "gap_type": "indirect, but nearly direct", "valence_top_at": "zone-boundary point k = (0.5, 0, 0.5)", "conduction_bottom_at": "Γ", "least_direct_gap_eV": 4.37, "least_direct_gap_at": "zone-boundary point k = (0.5, 0, 0.5)", "band_gap_with_spin_orbit_eV": 4.32, "least_direct_gap_with_spin_orbit_eV": 4.34}, "measured": ["Measured on Sr2WO5 (Pna21): band gap 4.0 eV (powder, UV-vis diffuse reflectance)."], "structure": {"cell": {"a": 7.209, "b": 5.548, "c": 10.945}, "sites": [["Sr", "4c", 0.0211, 0.25, 0.2166], ["Sr", "4c", 0.3172, 0.25, 0.9149], ["W", "4c", 0.3124, 0.25, 0.5644], ["O", "4a", 0, 0, 0], ["O", "4c", 0.2271, 0.25, 0.3955], ["O", "4c", 0.4594, 0.25, 0.7042], ["O", "8d", 0.1604, 0.0021, 0.61]], "relaxed_in": "r²SCAN", "starting_structure": "a calculated one from the Materials Project"}, "ground_state": {"method": "r²SCAN", "program": "dft", "energy_above_hull_meV_per_atom": 13, "band_gap_eV": 3.34, "band_gap_with_spin_orbit_eV": 3.3, "magnetic_order": "none"}, "notes_on_the_results": {"notes": ["The remaining notes are on the crystal's structure and ground state.", "The crystal lies 13 meV per atom above another structure of this formula, one from our own calculations in space group C2/m."]}, "run_times": {"this_property": ["HSE06 single point with band energies, 2 runs (32 atoms): 97 s (12 k-points, bands at 1 k-point) and 3.3 min (18 k-points, bands at 3 k-points) on 16 vCPUs (AMD EPYC).", "HSE06+SOC single point with band energies (32 atoms, 12 k-points, bands at 1 k-point): 4.1 min on 32 vCPUs (AMD EPYC).", "Together these used 3.5 vCPU-hours."]}}